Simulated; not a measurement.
{"formula": "MnAlIrO6", "space_group": "P-31c", "property": "electric field gradients and quadrupole couplings", "method": {"name": "r²SCAN+U (U = 1.7 eV on Mn)", "program": "dft", "known_error": "These runs use the DFT code's usual PAW data, as the ground state did."}, "notes": ["The gradients are for atoms at rest. Vzz is the tensor's principal value of largest size. A coupling is the size of eQVzz/h, for the isotope's tabulated quadrupole moment Q (Stone, IAEA, INDC(NDS)-0833, 2021).", "Spin–orbit coupling is left out, which can move the gradients at and beside Ir. In our tests it moved some heavy elements' by next to nothing, and Bi's in Bi₂Se₃ by over half.", "The gradients are those of the magnetic state, whose order, uneven filling of the orbitals or slight distortion can give a site a gradient or an asymmetry that the structure's symmetry forbids. Where it makes a site's atoms differ, the largest is given. An NQR line leaves out the hyperfine field of that order, which would split it.", "The gradient at Ir depends on how its open d shell is filled, which spin–orbit coupling, left out here, can change. In our tests on four salts of Fe with nearly degenerate d orbitals, the splittings were mostly 1.6 to 3 times too large.", "The remaining notes are on the crystal's structure and ground state.", "The magnetic orders were compared without spin–orbit coupling, which is strong on Ir, and can change which is lowest.", "r²SCAN+U can choose the wrong magnetic order, or give one to a crystal that really has none."], "caution": "Some of these results are doubtful; see the notes after them.", "values": {"sites": {"Mn": {"Vzz_1e21_V_per_m2": 0.0}, "Al": {"Vzz_1e21_V_per_m2": 0.08, "asymmetry": 0.0, "isotope": "27Al", "quadrupole_coupling_size_MHz": 0.289, "highest_NQR_line_MHz": 0.087}, "Ir": {"Vzz_1e21_V_per_m2": 14.8, "asymmetry": 0.0, "Vzz_axis": "along c", "isotope": "191Ir", "quadrupole_coupling_size_MHz": 292, "highest_NQR_line_MHz": 146}, "O": {"Vzz_1e21_V_per_m2": 8.42, "asymmetry": 0.79, "isotope": "17O", "quadrupole_coupling_size_MHz": 5.21, "highest_NQR_line_MHz": 1.43}}}, "structure": {"cell": {"a": 4.855, "c": 8.414}, "sites": [["Mn", "2b", 0, 0, 0], ["Al", "2c", "1/3", "2/3", 0.25], ["Ir", "2d", "2/3", "1/3", 0.25], ["O", "12i", 0.0103, 0.3425, 0.1271]], "relaxed_in": "r²SCAN+U (U = 1.7 eV on Mn)", "starting_structure": "a calculated one from the Alexandria database"}, "ground_state": {"method": "r²SCAN+U", "program": "dft", "energy_above_hull_meV_per_atom": 121, "magnetic_order": "ferrimagnetic"}, "notes_on_the_results": {"notes": ["By Löwdin's projections in the DFT code, Ir's d orbitals hold 6.75 electrons, and dxy + dx²−y² − (dxz + dyz)/2 − dz² is +0.05, with z along the axis of Vzz. These counts move charge from anions to cations, so they compare only between sites with like neighbours, and to about 0.03 electron. A positive imbalance makes Vzz more positive, but uneven p orbitals, which aren't counted, often outweigh it.", "At Mn, Vzz is under 0.005 in size, and is counted as zero.", "The gradient at Ir is less sure than the known error says.", "At Al and O, a coarser mesh of k-points may change the gradient by up to a quarter, or by 0.04 × 10²¹ V/m² where it is small.", "The remaining notes are on the crystal's structure and ground state.", "The electrons with a U may settle in several states, and this is the lowest that a search found in this cell.", "The crystal comes out as a metal with its U, which suits insulators: a U favours moments, and an order of charges or orbitals that would open a gap can be missed."]}, "run_times": {"this_property": ["r²SCAN+U single point with electric field gradients (18 atoms, 1,296 k-points, spin-polarised): 41 s on 16 vCPUs (Intel Xeon).", "r²SCAN+U single point with electric field gradients on a coarser k-mesh as a check (18 atoms, 600 k-points, spin-polarised): 2.9 min on 4 vCPUs (Intel Xeon).", "r²SCAN+U single point (18 atoms, 600 k-points, spin-polarised): 30 s on 16 vCPUs (AMD EPYC).", "Together these used 30 vCPU-minutes."]}}